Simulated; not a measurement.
{"formula": "Zr4C3N", "space_group": "Pm-3m", "property": "surface energy and work function", "of": {"face": "(1 0 0)", "terminations": ["Zr2C2, with Zr2CN at 2.34 Å beneath it as cut", "Zr2CN, with Zr2C2 at 2.34 Å beneath it as cut"]}, "method": {"name": "r²SCAN on a slab", "program": "dft", "known_error": "In our r²SCAN tests, work functions were 0.2 eV too low on average and up to 0.7 (37 faces of 16 crystals), and five elements' mean surface energies within 21% of measurement; compounds' are untested."}, "notes": ["The surface stress is rough: in our test on one face of a metal, it went from 0.8 to 1.9 N/m with the mesh and the thickness.", "The cut breaks 36.5 Zr–Zr (3.31 Å), 13.7 Zr–C (2.34 Å) and 4.6 Zr–N (2.34 Å) bonds per nm², for the two new faces together.", "The slab's two sides differ, so its energy and stress are their means, and any pair of numbers is in the order of the terminations.", "The slab is bare and stoichiometric. A learned potential (PET-OMat) chose its cut and starting positions, from which r²SCAN relaxed it, with its middle held. A reconstruction may have been missed, and no other thickness was tried."], "values": {"mean_surface_energy_J_per_m2": 1.64, "work_function_eV": [3.53, 3.03], "mean_tensile_surface_stress_averaged_over_directions_N_per_m": 2.8, "outer_atoms_move_out_from_slab_middle_A": [{"Zr": -0.09, "C": -0.03}, {"Zr": -0.1, "C": 0.04, "N": -0.07}]}, "structure": {"cell": {"a": 4.68}, "sites": [["Zr", "1a", 0, 0, 0], ["Zr", "3c", 0, 0.5, 0.5], ["C", "3d", 0.5, 0, 0], ["N", "1b", 0.5, 0.5, 0.5]], "relaxed_in": "r²SCAN", "starting_structure": "a calculated one from the Alexandria database", "slab": {"atoms": 24, "thickness_A": 14.0, "surface_cell": {"a": 4.68, "b": 4.68, "gamma": 90.0}}}, "ground_state": {"method": "r²SCAN", "program": "dft", "energy_above_hull_meV_per_atom": 0, "magnetic_order": "none"}, "run_times": {"this_property": ["The learned potential PET-OMat, first guess at the structure, which DFT may not use (8 atoms): 7 s on 4 vCPUs (AMD EPYC).", "The learned potential PET-OMat, screening and relaxations of candidate slabs, 3 runs (at most 112 atoms): from 23 s (1 face) to 44 s (7 faces) on 16 vCPUs, summing to 1.7 min.", "r²SCAN relaxation in a fixed cell, 3 runs (cell with vacuum, 5 steps): from 22 s (24 atoms, 64 k-points) to 69 s (40 atoms, 32 k-points) on 16 vCPUs (Intel Xeon), summing to 2.6 min.", "r²SCAN single point, 3 runs (cell with vacuum): from 34 s (24 atoms, 144 k-points) to 1.7 min (40 atoms, 72 k-points) on 16 vCPUs (Intel Xeon), summing to 3.4 min.", "r²SCAN single point, 3 runs (8 atoms): from 26 s (2,016 k-points) to 74 s (2,232 k-points) on 4 vCPUs (Intel Xeon), summing to 2.8 min.", "Together these used 2.2 vCPU-hours.", "These runs were for 3 cuts of its faces together."]}}